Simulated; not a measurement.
{"film": "Pt", "face": "Pt(111)", "precursor": "Pt(CH3)3Cp", "co_reactants": ["HCOOH"], "abbreviations": {"CpH": "cyclopentadiene, C5H6", "Cp": "cyclopentadienyl, C5H5"}, "about": "A calculated cycle of thermal atomic layer deposition (ALD), in growth on one face of the film itself, so it says nothing of nucleation on another material. Its values are calculated, and use a measurement only where they say so. The precursor and the process may never have been tried, and volatility wasn't calculated. * marks an adsorbed species, (g) a gas and (s) a solid. Formulas show which atoms are joined, and no multiple bonds.", "caveat": "In rev-vdW-DF2's tests of this slab with Cl, CO and an adatom, a finer k-mesh than the energies' moved an energy of adsorption by up to 0.02 eV (1.5%), a wider cell (where the site was the same) by 0.03 eV (1.7%), and more held layers by 0.04 eV (2.7%), where the percentages are of those energies' mean size.", "series": ["Thermal ALD on Pt(111) with HCOOH, in which the metal's precursor changes", "Thermal ALD on Pt(111) from Pt(CH3)3Cp, in which the co-reactant changes", "Thermal ALD from Pt(CH3)3Cp and HCOOH, in which the film or its face changes"], "conditions": "Pt(CH3)3Cp at 10 Pa for 2 s, then HCOOH at 100 Pa for 10 s, each followed by 5 s in vacuum.", "method": {"slab": "The slab was cut from the crystal at rev-vdW-DF2's lattice (a = 3.954 Å), and is 6.8 Å thick, with its lowest 50% of atoms held.", "dft": "Plane-wave PAW DFT in our DFT code. Each adsorbed fragment and each step was calculated alone on a slab about 11 to 14 Å wide. Learned potentials proposed poses and paths, and rev-vdW-DF2 gave the structures and the adsorbates' harmonic vibrations. r²SCAN+rVV10, optB88-vdW and RPBE are single points on those. optB88-vdW is close kin to rev-vdW-DF2, so their agreement shows little. RPBE has no dispersion, and can leave a molecule unbound on those structures, which acts as a false barrier to its landing, so its kinetics means little for bulky precursors.", "network": "The steps were listed by rule: the loss of each ligand, the scissions of small fragments, chosen transfers of H and of ligands, and the ways to volatile products. A step outside that list may be faster. A metal complex or silane that any of our cycles doses is taken only in the pose in which it lands, even where a step makes it on the face. Some have a form that is lower by 0.2 to about 2 eV, so such a step can be far too slow. A larger ligand breaks down only by the one or two routes that a rough search with the learned potential PET-MAD found easiest, and takes H in one order. That choice matters: for one Ru precursor, adding other cycles' carbon fragments cut the growth 7 to 600 times, and the precursor's own deposition thousands of times.", "rates": "Harmonic transition-state theory, on the adsorbates' own modes less a saddle's lowest, with those under 50 cm⁻¹ raised to that, and ideal gases with their full entropy. There's no tunnelling, and equivalent paths count once. Diffusion and a molecule's landing in its adsorbed state are assumed to have no barrier. An atom joins or leaves a solid, with no barrier, as a bare adatom. On a flat face a lone one usually lies well above the solid, so the last ligand may leave more easily at a real step or island. A metal atom can also do so with one of the face's O, as at a kink, and in a further run with one halogen. Either can give etching, which may or may not be real. Where DFT's layers of a compound film's own elements, or of Al or Zn, gather into islands, atoms also pass straight between those and the solids, which can speed etching as well as growth, though a step's values are a lone adatom's. Other atoms first have to leave theirs.", "simulation": "Our own mean-field rate equations, with 15 sites a nm² and nothing fitted to measurements, ran from the clean face for up to 100 cycles. Residues can go on building up for thousands, so even a growth that isn't marked as still changing may later fall, or stop. By-products never return, one with a metal, Si or B but no C or H leaves no faster than its vapour pressure in that functional allows (where it isn't also a reactant, and the calculated solids and 100 Pa of O2 can make it up; RPBE's is often many powers of ten above the others', and can give false etching), and the face keeps its structure. In a cycle, residues stay on top and block the face, and a solid that their chemical potentials favour is only noted. The precursor was also run by itself, on the steps that all its cycles on this face share, and once more with its metal's carbides, nitrides, oxides and phosphides free to grow and one atomic layer of the film within reach. Any carbon of its own can also become graphite, with no barrier, in a third such run, and in no other. In those three its own O, and its N except on a nitride, are crowded as its other fragments are. No other solid has a surface of its own, so the model can miss the growth of an oxide that ends a real window. The cycles ended sooner only where they repeated exactly, or were very slow to integrate. Any others are marked as still changing if their deposit varied by over 5% plus 0.005 atoms a nm² in the last 30, unless they swing. A swing's mean can depend on the time steps. Bare foreign adatoms that are under 1e-20 a site name no solid, unless the face also holds islands of them, or bare carbon chains.", "crowding": "A fragment's binding weakens as in DFT's layers of it, or of one with the same two or more atoms other than H, and steeply beyond the densest, which a small cell can make too sharp for a large ligand. Any other, and NH3, is raised by the layer's spreading pressure times its van der Waals footprint, and if it's volatile by at most its binding. Any attraction in DFT's layers is left out, unless single atoms gather into islands. A gas with a calculated vapour pressure counts as volatile above 1e-4 Pa, a sharp switch that can itself start or stop the growth. Only this cycle's own layers lend their curves, so another cycle on this face may crowd the same fragment differently. A molecule that may lie on top of the layer takes almost no room, so one that evaporates slowly can pile up past a layer. A metal complex's saddle is raised as its reactants are, and any other by the mean of its two sides. There are no hydrogen bonds between unlike species, so NH3 and H2O are hindered too much. In 5678 of our rev-vdW-DF2 calculations of a fragment or a saddle in a layer of another, made after this rule was chosen, the mean rise was 0.52 eV, and 0.80 eV by this rule, whose mean error was 0.50 eV (77% of the rises' mean size). 40% of those layers were of O, CO, Cl or F, and 75% on pure metals. A full layer can jam, since a step's products need their whole size in it, which can give a false lack of growth. Growth can be very sensitive to those sizes: making one residue 7% smaller cut one cycle's a hundredfold, and giving fragments that differ only in H their own sizes, in place of one, moved some onsets by over 200 K, in several functionals alike. The model also assumes that H crowds only H, that bare metal atoms crowd only each other, that a co-reactant's own O, N, halogen, Si, B, Al or Zn species crowd only each other (but for O beside a halide or oxide precursor), and that all the rest crowd each other. In DFT's layers those groups do crowd each other. The assumption stands in for a real layer's defects and for reactions on top of it, so the groups' amounts can add up to more than a real face holds. One further run has a single group. Where a layer was calculated in two cells, and its lone fragment binds more strongly in the wider one than in the narrower, that gain is left out, as is any smaller repulsion."}, "checks_against_measurements": ["This model missed our pass mark against published processes (70% of each outcome right, and temperatures within 50 K, better than guessing their median and 75% in order). So did an earlier version, whose cases guided its changes. It ran at its own doses, on flat faces, and is fitted to no case, but wasn't built blind to any. Growth counted, self-limited or not, at any temperature that the paper tried, unless one foreign solid stayed favoured. The figures are rev-vdW-DF2's. Its new cases are too few for a pass. Of 6 processes that grew the metal, it grew it in 3, but all of those are just old cases with one more dose. In 6 that grew an oxide or a nitride, it grew no metal, but nothing else either. For 7 precursors, its temperatures of decomposition were a mean 219 K from the published ones (42% of the absolute temperature; +162 K with its sign), or 120 K (23%; +40 K) if their carbon can become graphite, against 85 K for guessing their median. Many of the published ones are only upper bounds, and one is disputed. On the old cases, which are no test of the changes, it grew the metal in 19 of the 24 that did (RPBE in 4, and rev-vdW-DF2 in 2 if every adsorbate crowds every other), and wrongly in 3 of the 11 that didn't. It was off by 78 K (16%; +58 K) in 18 lowest reported temperatures of growth, against 47 K for guessing, and by 267 K (50%; +255 K) in 8 of decomposition, or 126 K (24%; +37 K) with graphite, against 86 K. Temperatures outside 50 to 650 °C count as those ends, and without graphite 9 of the 15 precursors didn't decompose below 650 °C. Most of the processes that grew the metal burn the ligands of Ru, Rh or Ir, and none confirms the model's growth from a chloride, or of a silicide or an aluminide.", "The model also missed our pass mark on published processes for Co, Cu, Ni, Pt, W and four nitrides, with no silicide or aluminide among them. They were listed beforehand, but the model was then changed after runs on closely related cycles, and a few weren't calculated. In rev-vdW-DF2 it grew the metal in 13 of 15 that did (7 if every adsorbate crowds every other, and 4 in RPBE), though two of those were only a Cu precursor's own decomposition. The count stayed at 13 until more of nitrogen's steps were added, which made it 14, but that came after these results had been seen, so the gain is no test. It grew the metal in just 2 of 12 more that had been set aside as poorer tests. It grew a conducting nitride in 2 of 10 that did, and only from 450 °C. Of 28 that gave an oxide, another nitride or nothing, it wrongly grew the conductor in 11 (4 with that crowding), and nothing in 14. With O₂ or O₃ as the only co-reactant, all 12 processes of Co, Cu, Ni and W really gave oxides, but it gave the metal in 7. It was off by a mean 122 K (23% of the absolute temperature; +89 K with its sign) in 11 lowest reported temperatures of growth, most of all on the nitrides, against 79 K for guessing their median. In 11 temperatures of decomposition, many only bounds and none on Cu or Ni, it was off by 264 K (51%; +264 K), or 135 K (26%; +84 K) with graphite, against 66 K. Those figures count as 650 °C the 2 that didn't grow below that, and the 7 that didn't decompose (1 with graphite).", "Against the tabulated enthalpies of 26 whole reactions of 12 precursors (halides, carbonyls and RuO₄), for each molecule of precursor, the mean absolute error was 1.57 eV (47% of the mean size) in rev-vdW-DF2, 1.59 (47%) in r²SCAN+rVV10, 1.94 (57%) in optB88-vdW and 1.76 (52%) in RPBE. Every one was too far uphill in every method, so the methods' spread doesn't show this error. VASP repeated three of them in all but RPBE, and was a further 0.05 to 0.36 eV uphill (2% to 13% of the error). In rev-vdW-DF2, 93 differences between them of over 0.3 eV (5.1 on average) were 15% off, and 95% had the right sign. So rev-vdW-DF2 missed our pass mark (0.5 eV and 15%). For 3 that burn two precursors' ligands, the mean absolute error was 5.53 eV (8.9% of the mean size) in rev-vdW-DF2, 4.46 (7.1%) in r²SCAN+rVV10, 5.67 (9.1%) in optB88-vdW and 4.88 (7.8%) in RPBE. So rev-vdW-DF2 missed our pass mark (the same).", "Against 15 barriers of small molecules on Ru, Rh, Ir and NiAl, derived from measurements (three are those of functionals that match molecular beams, one of them RPBE), the mean absolute error was 0.41 eV (46% of the mean size) in rev-vdW-DF2, 0.50 (55%) in r²SCAN+rVV10, 0.35 (39%) in optB88-vdW and 0.16 (18%) in RPBE. On average rev-vdW-DF2 put the 7 from the gas 0.56 eV (77%) too low, the 5 splittings on the surface 0.29 eV (31%) too low and the 3 recombinations 0.28 eV (22%) too high. In rev-vdW-DF2, 29 differences between them of over 0.2 eV (0.87 on average) were 58% off, and 86% had the right sign. So rev-vdW-DF2 missed our pass mark (0.2 eV and 25%, with differences under 50% off and 85% right in sign). RPBE met it. Trends between faces are barely tested. No measured case had a halogen, a precursor or a large ligand, or was on Mo or a silicide.", "Against 9 binding energies of H, O and small molecules on Ru, Rh and Ir, derived from measurements, the mean absolute error was 0.33 eV (29% of the mean size) in rev-vdW-DF2, 0.49 (43%) in r²SCAN+rVV10, 0.33 (29%) in optB88-vdW and 0.29 (25%) in RPBE. In rev-vdW-DF2, all of them were too strong. RPBE's error is mostly that of NH₃ and two alkanes, which it binds too weakly or not at all. In rev-vdW-DF2, 7 differences between them of over 0.2 eV (0.61 on average) were 25% off, and 100% had the right sign. So rev-vdW-DF2 missed our pass mark (0.2 eV and 25%, with differences under 50% off and 85% right in sign). Trends between faces are barely tested. No measured case had a halogen, a precursor or a large ligand, or was on Mo or a compound."], "this_network": {"fragments": 73, "steps": {"with a saddle": 107, "with no saddle on their lowest proposed path": 4, "with an estimated top": 3, "left out for want of a value": 1}, "layers": 13, "left_out": ["CH3OH* → CH3* + OH*"]}, "how_steps_are_given": "Each functional's list is the reaction energy and the barrier (electronic, in eV), and log10 of the rate constant per second at 200, 300 and 400 °C. All are for the bare face, and count from reactants that lie apart, so crowding changes them. A rate is the constant times each reactant's coverage, and a landing's is for one site at its dose's pressure. The bonds and the prefactor are rev-vdW-DF2's, and the prefactor goes with the electronic barrier at 300 °C. The lists of fastest steps rank only scissions, chosen transfers and desorption, and not additions or most other reverse steps, which may be faster.", "cycle": {"simulation": "rev-vdW-DF2's at 425 °C", "outcome": "self-limited growth", "its last cycle's balance for each Pt atom, to two figures, without traces but with side reactions, which an endless supply of gas can make huge": "Pt(CH3)3Cp(g) + 15000 HCOOH(g) → Pt(s) + 15000 CO2(g) + 800 CO(g) + 15000 H2(g) + 0.1 CH4(g) + 780 H2O(g)", "route": "One closed route along that cycle's net flows, for one unit of Pt. Others run beside it, so its net reaction needn't be the balance.", "net": {"reaction": "Pt(CH3)3Cp(g) + 8 HCOOH(g) → Pt(s) + 16 CO(g) + 15 H2(g)", "electronic energy, and free energy at 200, 300 and 400 °C with each gas at 1 bar, in eV": {"rev-vdW-DF2": [18.94, 1.08, -1.87, -4.84], "r²SCAN+rVV10": [20.83, 2.97, 0.02, -2.95], "optB88-vdW": [17.56, -0.3, -3.25, -6.22], "RPBE": [16.32, -1.54, -4.49, -7.46]}, "agreement": "The functionals disagree on the sign at 300 °C, where they differ by up to 4.51 eV, or 187% of its mean size.", "by_other_methods": {"about": "Enthalpy at 298 K, partly from measurement. The gases and the solid's free atoms are in each method, in Gaussians, with rev-vdW-DF2's vibrations. The atoms condense by their elements' measured enthalpies of sublimation (CRC Handbook, 2000), and a compound forms from its elements in rev-vdW-DF2. It has no spin–orbit coupling, whose lowering of a heavy atom would put deposition further downhill. No rate or simulation uses it. Against the tabulated enthalpies of 12 reductions of gaseous halides and oxides by H₂, the mean absolute error was 0.46 eV (20% of the mean size) in ωB97M-V, 0.55 (23%) in ωB97M(2) and 0.35 (15%) in CCSD(T). So ωB97M-V missed our pass mark (0.5 eV and 15%). On the 26 reactions by which the slabs' methods were checked, the mean absolute error was 0.72 eV (21% of the mean size) in ωB97M-V, 0.85 (25%) in ωB97M(2) and 0.32 (9.4%) in CCSD(T). On the 3 that burn ligands, the mean absolute error was 1.68 eV (2.7% of the mean size) in ωB97M-V, 1.68 (2.7%) in ωB97M(2) and 0.32 (2.1%) in CCSD(T) (on the 1 that gave a value). No scored case had Rh or Ir.", "enthalpy_at_25_°C_eV": {"CCSD(T)": 10.29, "ωB97M-V": 11.18, "ωB97M(2)": 11.12}}}, "doses": [{"dose": "Pt(CH3)3Cp", "sum": "Pt(CH3)3Cp(g) → Pt(s) + 2 CCHCHC* + 5 H2(g)", "steps": [{"step": "Pt(CH3)3Cp(g) → Pt(CH3)3(Cp)*", "rev-vdW-DF2": [-1.28, 0.0, 3.7, 3.6, 3.6], "r²SCAN+rVV10": [-1.66, 0.0, 3.7, 3.6, 3.6], "optB88-vdW": [-1.28, 0.0, 3.7, 3.6, 3.6], "RPBE": [0.25, 0.25, -4.5, -3.9, -3.4]}, {"step": "Pt(CH3)3(Cp)* → Pt(cyclo[CCHCHCHCH])(CH3)3* + H*", "rev-vdW-DF2": [-1.62, 0.56, 8.0, 8.9, 9.5], "r²SCAN+rVV10": [-1.93, 0.63, 7.3, 8.3, 9.0], "optB88-vdW": [-1.46, 0.52, 8.5, 9.3, 9.8], "RPBE": [-0.66, 0.57, 8.0, 8.8, 9.4], "bonds_at_the_saddle": "C–H 1.51 Å", "log10_prefactor": 13.8}, {"step": "Pt(cyclo[CCHCHCHCH])(CH3)3* → Pt(CH3)3* + cyclo[CCHCHCHCH]*", "rev-vdW-DF2": [-0.04, 0.33, 9.7, 10.3, 10.8], "r²SCAN+rVV10": [-0.11, 0.39, 9.1, 9.8, 10.4], "optB88-vdW": [-0.04, 0.21, 11.0, 11.4, 11.7], "RPBE": [-0.24, 0.08, 12.4, 12.5, 12.7], "bonds_at_the_saddle": "Pt–C 2.79 Å", "log10_prefactor": 13.3}, {"step": "cyclo[CCHCHCHCH]* → CHCHCHCHC*", "rev-vdW-DF2": [-0.52, 1.26, 0.5, 2.8, 4.4], "r²SCAN+rVV10": [-0.66, 1.33, -0.3, 2.1, 3.8], "optB88-vdW": [-0.46, 1.23, 0.7, 3.0, 4.5], "RPBE": [-0.45, 1.21, 1.0, 3.2, 4.7], "bonds_at_the_saddle": "C–C 2.04 Å", "log10_prefactor": 13.8}, {"step": "Pt(CH3)3* → Pt(CH3)2* + CH3*", "rev-vdW-DF2": [-0.18, 0.66, 6.1, 7.2, 8.0], "r²SCAN+rVV10": [-0.26, 0.62, 6.6, 7.6, 8.3], "optB88-vdW": [-0.16, 0.71, 5.6, 6.8, 7.7], "RPBE": [-0.17, 0.88, 3.8, 5.3, 6.4], "bonds_at_the_saddle": "Pt–C 2.17 Å", "log10_prefactor": 13.0}, {"step": "CHCHCHCHC* → CCHCHCHC* + H*", "rev-vdW-DF2": [-0.16, 0.6, 8.5, 9.4, 10.1], "r²SCAN+rVV10": [-0.11, 0.57, 8.8, 9.7, 10.3], "optB88-vdW": [-0.2, 0.63, 8.1, 9.1, 9.9], "RPBE": [-0.37, 0.58, 8.7, 9.6, 10.2], "bonds_at_the_saddle": "C–H 1.43 Å", "log10_prefactor": 14.7}, {"step": "CCHCHCHC* → CHCHCHC* + C*", "rev-vdW-DF2": [1.64, -4.7, -1.7, 0.4], "r²SCAN+rVV10": [0.42, 1.47, -2.9, -0.3, 1.6], "optB88-vdW": [0.72, 1.75, -5.9, -2.7, -0.4], "RPBE": [0.83, 1.87, -7.1, -3.7, -1.3], "bonds_at_the_saddle": "C–C 2.22 Å", "log10_prefactor": 12.7}, {"step": "CHCHCHC* → CCHCHC* + H*", "rev-vdW-DF2": [-0.17, 0.46, 9.1, 9.7, 10.2], "r²SCAN+rVV10": [-0.39, 0.29, 10.9, 11.2, 11.5], "optB88-vdW": [0.06, 0.71, 6.5, 7.6, 8.4], "RPBE": [0.11, 0.77, 5.8, 7.1, 7.9], "bonds_at_the_saddle": "C–H 1.51 Å", "log10_prefactor": 13.8}, {"step": "Pt(CH3)2* → Pt(CH3)* + CH3*", "note": "Its lowest proposed path had no saddle. Any further barrier is the height of a pose on that path over the lowest one.", "rev-vdW-DF2": [-0.04, 0.41, 8.5, 9.1, 9.6], "r²SCAN+rVV10": [-0.14, 0.34, 9.2, 9.8, 10.2], "optB88-vdW": [-0.01, 0.45, 8.0, 8.8, 9.3], "RPBE": [0.06, 0.61, 6.4, 7.4, 8.2], "log10_prefactor": 12.8}, {"step": "Pt(CH3)* → Pt* + CH3*", "note": "Its lowest proposed path had no saddle. Any further barrier is the height of a pose on that path over the lowest one.", "rev-vdW-DF2": [0.22, 5.6, 6.7, 7.5], "r²SCAN+rVV10": [0.2, 5.6, 6.8, 7.6], "optB88-vdW": [0.18, 5.6, 6.8, 7.5], "RPBE": [0.38, 0.86, 3.3, 4.8, 5.9], "log10_prefactor": 12.4}, {"step": "CH3* → CH2* + H*", "times": "3", "rev-vdW-DF2": [0.09, 0.7, 5.6, 6.7, 7.5], "r²SCAN+rVV10": [-0.02, 0.63, 6.4, 7.3, 8.0], "optB88-vdW": [0.22, 0.83, 4.2, 5.6, 6.5], "RPBE": [0.28, 0.88, 3.7, 5.2, 6.2], "bonds_at_the_saddle": "C–H 1.54 Å", "log10_prefactor": 12.9}, {"step": "CH2* → CH* + H*", "times": "3", "rev-vdW-DF2": [-0.62, 0.18, 12.1, 12.3, 12.4], "r²SCAN+rVV10": [-0.77, 0.08, 13.0, 13.1, 13.1], "optB88-vdW": [-0.5, 0.28, 11.0, 11.3, 11.6], "RPBE": [-0.52, 0.27, 11.2, 11.5, 11.7], "bonds_at_the_saddle": "C–H 1.35 Å", "log10_prefactor": 13.9}, {"step": "CH* → C* + H*", "times": "2", "rev-vdW-DF2": [0.46, 1.2, 1.6, 3.6, 5.1], "r²SCAN+rVV10": [0.29, 1.1, 2.6, 4.5, 5.8], "optB88-vdW": [0.55, 1.3, 0.5, 2.8, 4.4], "RPBE": [0.61, 1.36, -0.1, 2.2, 3.9], "bonds_at_the_saddle": "C–H 1.54 Å", "log10_prefactor": 14.2}, {"step": "CH* + C* → CHC*", "rev-vdW-DF2": [0.85, 1.52, -3.2, -0.4, 1.6], "r²SCAN+rVV10": [1.0, 1.57, -3.8, -0.9, 1.2], "optB88-vdW": [0.84, 1.59, -4.0, -1.1, 1.0], "RPBE": [0.84, 1.65, -4.6, -1.5, 0.6], "bonds_at_the_saddle": "C–C 1.52 Å", "log10_prefactor": 13.0}, {"step": "CHC* + H* → C2H2*", "rev-vdW-DF2": [-0.66, 5.6, 6.9, 7.7], "r²SCAN+rVV10": [-0.5, 0.74, 4.6, 6.0, 7.0], "optB88-vdW": [-0.78, 0.61, 5.9, 7.1, 8.0], "RPBE": [-0.79, 0.6, 6.1, 7.2, 8.0], "bonds_at_the_saddle": "C–H 1.58 Å", "log10_prefactor": 12.5}, {"step": "C2H2* + C* → CHCHC*", "rev-vdW-DF2": [0.11, 1.41, -1.6, 1.0, 2.8], "r²SCAN+rVV10": [0.22, 1.59, -3.5, -0.6, 1.5], "optB88-vdW": [0.08, 1.36, -1.1, 1.4, 3.2], "RPBE": [0.05, 1.35, -0.9, 1.5, 3.3], "bonds_at_the_saddle": "C–C 2.11 Å", "log10_prefactor": 13.4}, {"step": "CHCHC* + C* → CCHCHC*", "rev-vdW-DF2": [-0.48, 1.35, -1.1, 1.4, 3.2], "r²SCAN+rVV10": [-0.31, 1.56, -3.3, -0.5, 1.5], "optB88-vdW": [-0.5, 1.33, -0.9, 1.5, 3.3], "RPBE": [-0.54, 1.31, -0.7, 1.7, 3.4], "bonds_at_the_saddle": "C–C 2.19 Å", "log10_prefactor": 13.3}, {"step": "2 H* → H2*, with no saddle by assumption", "times": "5", "note": "Many starts of H2* fell apart as they relaxed on the learned potential PET-MAD, so the simulation lets it split and rejoin with no saddle, beside any path that has one. DFT didn't test that.", "reaction_energy_eV": {"rev-vdW-DF2": 0.86, "r²SCAN+rVV10": 1.13, "optB88-vdW": 0.69, "RPBE": 0.65}}, {"step": "H2* → H2(g)", "times": "5", "rev-vdW-DF2": [0.06, 0.06, 11.6, 11.6, 11.5], "r²SCAN+rVV10": [0.08, 0.08, 11.4, 11.4, 11.3], "optB88-vdW": [0.07, 0.07, 11.5, 11.5, 11.4], "RPBE": [-0.04, 0.0, 12.7, 12.4, 12.3], "log10_prefactor": 12.1}, {"step": "Pt* → Pt(s)", "reaction_energy_eV": {"rev-vdW-DF2": -1.16, "r²SCAN+rVV10": -1.13, "optB88-vdW": -1.11, "RPBE": -1.03}}]}, {"dose": "HCOOH", "sum": "2 CCHCHC* + 8 HCOOH(g) → 16 CO(g) + 10 H2(g)", "steps": [{"step": "CCHCHC* → CHCHC* + C*", "times": "2", "rev-vdW-DF2": [0.48, 1.83, -5.7, -2.4, 0.0], "r²SCAN+rVV10": [0.31, 1.87, -6.2, -2.8, -0.3], "optB88-vdW": [0.5, 1.83, -5.7, -2.4, 0.0], "RPBE": [0.54, 1.85, -6.0, -2.6, -0.2], "bonds_at_the_saddle": "C–C 2.19 Å", "log10_prefactor": 13.7}, {"step": "HCOOH(g) → HCOOH*", "times": "8", "rev-vdW-DF2": [-0.62, 0.0, 5.1, 5.0, 5.0], "r²SCAN+rVV10": [-0.82, 0.0, 5.1, 5.0, 5.0], "optB88-vdW": [0.0, 5.1, 5.0, 5.0], "RPBE": [0.04, 0.04, 0.9, 1.1, 1.3]}, {"step": "CHCHC* → C2H2* + C*", "times": "2", "rev-vdW-DF2": [-0.11, 1.31, -0.1, 2.3, 3.9], "r²SCAN+rVV10": [-0.22, 1.37, -0.7, 1.8, 3.5], "optB88-vdW": [-0.08, 1.28, 0.2, 2.5, 4.1], "RPBE": [-0.05, 1.3, 0.0, 2.3, 4.0], "bonds_at_the_saddle": "C–C 2.11 Å", "log10_prefactor": 13.8}, {"step": "HCOOH* → COOH* + H*", "times": "8", "rev-vdW-DF2": [-0.46, 0.68, 6.8, 7.9, 8.7], "r²SCAN+rVV10": [-0.68, 0.68, 6.9, 8.0, 8.7], "optB88-vdW": [-0.34, 0.75, 6.2, 7.4, 8.2], "RPBE": [-0.26, 0.69, 6.8, 7.9, 8.7], "bonds_at_the_saddle": "C–H 1.34 Å", "log10_prefactor": 13.9}, {"step": "COOH* → CO* + OH*", "times": "8", "rev-vdW-DF2": [0.13, 0.58, 7.6, 8.6, 9.3], "r²SCAN+rVV10": [0.07, 0.63, 7.1, 8.2, 9.0], "optB88-vdW": [0.14, 0.54, 8.0, 8.9, 9.6], "RPBE": [0.21, 0.57, 7.7, 8.7, 9.5], "bonds_at_the_saddle": "C–O 1.86 Å", "log10_prefactor": 13.7}, {"step": "C2H2* → 2 CH*", "times": "2", "note": "Its lowest proposed path had no saddle. Any further barrier is the height of a pose on that path over the lowest one.", "rev-vdW-DF2": [-0.65, 0.93, 3.4, 5.0, 6.2], "r²SCAN+rVV10": [-0.79, 0.89, 3.8, 5.3, 6.5], "optB88-vdW": [-0.61, 0.97, 3.0, 4.7, 5.9], "RPBE": [-0.66, 0.95, 3.2, 4.8, 6.0], "log10_prefactor": 13.2}, {"step": "CH* → C* + H*", "times": "4", "values": "as above"}, {"step": "OH* + C* → COH*", "times": "8", "rev-vdW-DF2": [-1.29, 0.71, 5.7, 7.0, 7.9], "r²SCAN+rVV10": [-1.1, 0.84, 4.3, 5.8, 6.9], "optB88-vdW": [-1.31, 0.71, 5.7, 7.0, 8.0], "RPBE": [-1.55, 0.61, 6.8, 7.9, 8.7], "bonds_at_the_saddle": "C–O 2.21 Å", "log10_prefactor": 13.3}, {"step": "COH* → CO* + H*", "times": "8", "rev-vdW-DF2": [-0.48, 0.95, 4.2, 5.7, 6.8], "r²SCAN+rVV10": [-0.52, 1.0, 3.7, 5.3, 6.4], "optB88-vdW": [-0.47, 0.98, 3.9, 5.5, 6.6], "RPBE": [-0.48, 1.01, 3.6, 5.2, 6.4], "bonds_at_the_saddle": "O–H 1.31 Å", "log10_prefactor": 14.1}, {"step": "CO* → CO(g)", "times": "16", "rev-vdW-DF2": [1.92, 1.92, -3.7, -0.2, 2.2], "r²SCAN+rVV10": [2.15, 2.15, -6.1, -2.2, 0.5], "optB88-vdW": [1.82, 1.82, -2.6, 0.7, 2.9], "RPBE": [1.41, 1.41, 1.8, 4.3, 6.0], "log10_prefactor": 16.7}, {"step": "2 H* → H2*, with no saddle by assumption", "times": "10", "values": "as above"}, {"step": "H2* → H2(g)", "times": "10", "values": "as above"}]}]}, "competing_reactions": {"fastest_steps_of_each_reactant_and_ligand": {"Pt(CH3)3(Cp)*": [{"step": "Pt(CH3)3(Cp)* → Pt(cyclo[CCHCHCHCH])(CH3)3* + H*", "values": "as above"}, {"step": "Pt(CH3)3(Cp)* → Pt(CH3)3* + (Cp)*", "note": "Its top isn't a converged saddle, but is held where a learned potential's was.", "rev-vdW-DF2": [-2.43, 0.56, 7.5, 8.5, 9.1], "r²SCAN+rVV10": [-2.7, 0.49, 8.2, 9.1, 9.6], "optB88-vdW": [-2.38, 0.6, 7.0, 8.1, 8.8], "RPBE": [-1.78, 0.92, 3.7, 5.3, 6.4], "log10_prefactor": 13.4}, {"step": "Pt(CH3)3(Cp)* + H* → Pt(CH3)3* + CpH*", "note": "Its top isn't a converged saddle, but is held where a learned potential's was.", "rev-vdW-DF2": [-2.26, 6.8, 8.1, 8.9], "r²SCAN+rVV10": [-2.42, 0.7, 6.6, 7.9, 8.8], "optB88-vdW": [-2.32, 0.7, 6.6, 7.9, 8.8], "RPBE": [-1.77, 0.79, 5.6, 7.0, 8.1], "log10_prefactor": 14.0}, {"step": "Pt(CH3)3(Cp)* → Pt(CH3)3Cp(g)", "rev-vdW-DF2": [1.28, 1.28, 4.8, 7.1, 8.7], "r²SCAN+rVV10": [1.66, 1.66, 0.8, 3.8, 5.8], "optB88-vdW": [1.28, 1.28, 4.8, 7.1, 8.7], "RPBE": [-0.25, 0.0, 13.0, 13.1, 13.1], "log10_prefactor": 18.4}], "HCOOH*": [{"step": "HCOOH* → HCOOH(g)", "rev-vdW-DF2": [0.62, 0.62, 10.2, 11.2, 11.9], "r²SCAN+rVV10": [0.82, 0.82, 8.0, 9.4, 10.4], "optB88-vdW": [9.9, 11.0, 11.7], "RPBE": [-0.04, 0.0, 13.0, 13.1, 13.1], "log10_prefactor": 16.7}, {"step": "HCOOH* → HCOO* + H*", "rev-vdW-DF2": [-0.11, 0.52, 8.2, 8.9, 9.5], "r²SCAN+rVV10": [-0.3, 0.5, 8.4, 9.2, 9.7], "optB88-vdW": [-0.06, 0.52, 8.2, 9.0, 9.5], "RPBE": [0.12, 0.61, 7.3, 8.2, 8.9], "bonds_at_the_saddle": "O–H 1.70 Å", "log10_prefactor": 13.5}, {"step": "HCOOH* → COOH* + H*", "values": "as above"}], "CH3*": [{"step": "CH3* → CH2* + H*", "values": "as above"}, {"step": "CH3* → CH3(g)", "rev-vdW-DF2": [2.28, 2.28, -7.2, -3.2, -0.5], "r²SCAN+rVV10": [2.24, 2.24, -6.8, -2.9, -0.2], "optB88-vdW": [2.25, 2.25, -6.9, -3.0, -0.3], "RPBE": [1.75, 1.75, -1.6, 1.4, 3.5], "log10_prefactor": 16.8}], "(Cp)*": [{"step": "(Cp)* → cyclo[CCHCHCHCH]* + H*", "rev-vdW-DF2": [0.78, 1.35, 0.6, 2.9, 4.5], "r²SCAN+rVV10": [0.66, 1.3, 1.1, 3.3, 4.9], "optB88-vdW": [0.89, 1.45, -0.5, 2.0, 3.7], "RPBE": [0.88, 1.46, -0.6, 1.9, 3.7], "bonds_at_the_saddle": "C–H 1.68 Å", "log10_prefactor": 14.7}, {"step": "(Cp)* → CHCHCHCHCH*", "rev-vdW-DF2": [0.36, 1.44, -1.4, 1.2, 3.0], "r²SCAN+rVV10": [0.25, 1.44, -1.5, 1.1, 3.0], "optB88-vdW": [0.42, 1.52, -2.2, 0.5, 2.4], "RPBE": [0.45, 1.54, -2.5, 0.3, 2.2], "bonds_at_the_saddle": "C–C 2.06 Å", "log10_prefactor": 13.8}]}, "the_precursor_alone": {"about": "One dose and purge of the precursor on the clean face at 400 °C, in rev-vdW-DF2's simulation.", "gases_given_off_less_taken_up_per_nm2": {"H2(g)": 9.4, "Pt(CH3)3Cp(g)": -2.0, "CH4(g)": 0.28}, "left_on_each_nm2": {"CCHCHC*": 3.2, "CCHCHCHC*": 0.57, "C*": 0.14}, "one_of_its_routes": "Pt(CH3)3Cp(g) → Pt(s) + CCHCHCHC* + 3/4 CCHCHC* + 19/4 H2(g)", "steps": [{"step": "Pt(CH3)3Cp(g) → Pt(CH3)3(Cp)*", "values": "as above"}, {"step": "Pt(CH3)3(Cp)* → Pt(cyclo[CCHCHCHCH])(CH3)3* + H*", "values": "as above"}, {"step": "Pt(cyclo[CCHCHCHCH])(CH3)3* → Pt(CH3)3* + cyclo[CCHCHCHCH]*", "values": "as above"}, {"step": "cyclo[CCHCHCHCH]* → CHCHCHCHC*", "values": "as above"}, {"step": "Pt(CH3)3* → Pt(CH3)2* + CH3*", "values": "as above"}, {"step": "CHCHCHCHC* → CCHCHCHC* + H*", "values": "as above"}, {"step": "Pt(CH3)2* → Pt(CH3)* + CH3*", "values": "as above"}, {"step": "Pt(CH3)* → Pt* + CH3*", "values": "as above"}, {"step": "CH3* → CH2* + H*", "times": "3", "values": "as above"}, {"step": "CH2* → CH* + H*", "times": "3", "values": "as above"}, {"step": "CH* → C* + H*", "times": "9/4", "values": "as above"}, {"step": "CH* + C* → CHC*", "times": "3/4", "values": "as above"}, {"step": "CHC* + H* → C2H2*", "times": "3/4", "values": "as above"}, {"step": "C2H2* + C* → CHCHC*", "times": "3/4", "values": "as above"}, {"step": "CHCHC* + C* → CCHCHC*", "times": "3/4", "values": "as above"}, {"step": "2 H* → H2*, with no saddle by assumption", "times": "19/4", "values": "as above"}, {"step": "H2* → H2(g)", "times": "19/4", "values": "as above"}, {"step": "Pt* → Pt(s)", "values": "as above"}]}, "by_thermodynamics": {"about": "Each reactant's most favourable overall reaction by itself or with the film, whatever its rate, among the calculated solids and this network's gases, by rev-vdW-DF2's free energy at 300 °C.", "Pt(CH3)3Cp": {"reaction": "Pt(CH3)3Cp(g) → Pt(s) + 9/2 C(s) + 7/2 CH4(g)", "electronic energy, and free energy at 200, 300 and 400 °C with each gas at 1 bar, in eV": {"rev-vdW-DF2": [-4.91, -6.23, -6.48, -6.71], "r²SCAN+rVV10": [-5.05, -6.37, -6.62, -6.85], "optB88-vdW": [-4.97, -6.28, -6.53, -6.77], "RPBE": [-4.32, -5.64, -5.89, -6.12]}, "agreement": "The functionals agree on the sign at 300 °C, where they differ by up to 0.73 eV, or 11% of its mean size."}, "HCOOH": {"reaction": "HCOOH(g) → 3/4 CO2(g) + 1/4 CH4(g) + 1/2 H2O(g)", "electronic energy, and free energy at 200, 300 and 400 °C with each gas at 1 bar, in eV": {"rev-vdW-DF2": [-0.48, -0.78, -0.84, -0.9], "r²SCAN+rVV10": [-0.51, -0.81, -0.87, -0.93], "optB88-vdW": [-0.5, -0.8, -0.86, -0.92], "RPBE": [-0.62, -0.92, -0.98, -1.04]}, "agreement": "The functionals agree on the sign at 300 °C, where they differ by up to 0.14 eV, or 16% of its mean size."}}, "decomposition_in_the_gas": {"method": "Single points in Gaussian bases in our DFT code, on PBE0-D3(BJ) structures, for the single steps that a search with the learned potential OrbMol-v2 found likeliest. Saddles have transition-state theory's rates, and bonds that break without one a ceiling, from rejoining at every collision. The rates are for 10 Pa of the vapour in 100 Pa of N2, and are forward ones alone, so less is lost where the products rejoin. Surfaces, chains and routes of several steps aren't counted, and can be far faster. Against 5 measured rates of silanes' and aluminium alkyls' eliminations at high pressure, the rates were off by a mean factor of 18.1 in ωB97M-V, 19.8 in PBE0-D3(BJ) and 86.0 in r²SCAN-D4. As free-energy barriers, in ωB97M-V, 8 differences between them of over 0.2 eV (0.68 on average) were 29% off, and 100% had the right sign. So ωB97M-V missed our pass mark (tenfold, with differences under 50% off and 85% right in sign). No transition metal's rate was checked, nor the slowing at low pressure. These rates aren't in the simulation.", "Pt(CH3)3Cp": {"fastest_at_400_°C": "Pt(CH3)3Cp → Pt(CH3)2Cp + CH3", "doubts": ["The total lacks Pt(CH3)3Cp → Pt(cyclo[CCHCHCHCH])(CH3)2 + CH4, which has no rate but may be faster."], "log10 of a ceiling on the calculated channels' forward rate per second at 200, 300 and 400 °C": {"ωB97M-V": [-4.9, -0.8, 2.1], "PBE0-D3(BJ)": [-4.5, -0.5, 2.4], "r²SCAN-D4": [-3.4, 0.5, 3.2], "ωB97M(2)": [-6.5, -2.1, 1.0], "CCSD(T)": [-6.0, -1.7, 1.3]}}, "HCOOH": {"fastest_at_400_°C": "HCOOH → H2O + CO", "log10 of the calculated channels' forward rate per second at 200, 300 and 400 °C": {"ωB97M-V": [-18.4, -13.1, -9.4], "PBE0-D3(BJ)": [-18.0, -12.8, -9.1], "r²SCAN-D4": [-16.7, -11.7, -8.2], "ωB97M(2)": [-18.3, -13.0, -9.3], "CCSD(T)": [-18.4, -13.1, -9.3]}}}}, "simulated_growth": {"about": "Simulated every 25 °C. Growth is the metal's atoms a nm² in the last cycle, and counts from 0.15. It's unlimited, as in chemical vapour deposition, if it's over 30 or if a dose of the precursor by itself still deposits over a quarter as much after 200 to 1,900 s of it, on the shared steps, which lack any traps or routes that this cycle's add. That deposit may then still be changing, by tenfold or more. What one reactant deposits otherwise is named at about that share, and etching is a net loss of the metal. Such rates assume an endless supply of gas. Self-limited growth needn't be saturated, since the cycle may clear the residues that stop a reactant by itself. A window is where growth is self-limited, the metal's share of the deposit is within 9 at.% of the film's, the precursor doesn't go on depositing with its residues, and no foreign solid is named. One is named only if it's favoured at the end of every dose (in unlimited growth, of the precursor's), among the elements and the incomplete set of compounds, nearly all binary, that were calculated. The face also has to hold over one atom a nm² of each of its foreign elements, even if only in whole ligands, so a solid may be favoured within a window too. Of several, the one that gains most for each of its atoms is named, though another may be more stable. All four functionals put every checked deposition from a halide, a carbonyl or RuO4 too far uphill, by about half of its enthalpy's mean size, so a lack of growth, or etching, may be false even where they agree.", "doubt": "As the precursor lands, a ligand already lets go of much of its hold on the metal, so its binding includes that, and its first barriers aren't those of the whole molecule. Whether a search finds such a form is partly chance, and can make similar precursors' binding differ by over 2 eV. The precursor's carbon has no sink in the model's main runs, so any that stays shuts the face, and limits the growth by assumption. A lack of deposition by the precursor alone, or a window's upper end, is therefore no sign that it's stable. In the other limit, if its carbon can also become graphite with no barrier, which may be too easy, the precursor alone first goes on depositing at 425 °C in rev-vdW-DF2. Only bare C atoms and chains become graphite, so any other fragments can jam the face, and delay that by over 100 K. Whether rev-vdW-DF2 has a window rests on which adsorbates are assumed to crowd each other.", "rev-vdW-DF2": {"outcomes": {"50 to 400 °C": "no growth of Pt, with solid C favoured", "425 to 650 °C": "self-limited growth"}, "°C": [100, 150, 200, 250, 300, 350, 400], "Pt in a cycle": [0.0086, 0, 0, 0, 0, 0, 0], "Pt from the precursor alone, with no sink for its carbon": [0.0077, 0.011, 0.0077, 0, 0, 0, 0], "Pt from the precursor alone, if its residues can form solids, and its carbon graphite, with no barrier": [0.017, 0.027, 0.0063, 0, 0, 0.014, 0], "C left in broken ligands by its first dose": [4.6, 3.4, 5.6, 12, 15, 16, 16], "at_400_°C_where_the_cycles_give_no_growth": {"left_on_each_nm2": {"CCHCHC*": 4.5}, "most_limiting_step": "The face is still slowly filling with C, of which the doses remove less than they bring."}}, "r²SCAN+rVV10": {"outcomes": {"50 to 400 °C": "no growth of Pt, with solid C favoured", "425 °C": "self-limited growth, with solid C favoured", "450 °C": "self-limited growth", "475 to 525 °C": "no growth of Pt, with solid C favoured", "550 to 650 °C": "self-limited growth"}, "°C": [100, 150, 200, 250, 300, 350, 400], "Pt in a cycle": [0.0053, 0.0067, 0.006, 0, 0, 0, 0], "Pt from the precursor alone, with no sink for its carbon": [0.013, 0, 0, 0, 0, 0, 0], "Pt from the precursor alone, if its residues can form solids, and its carbon graphite, with no barrier": [0.028, 0.099, 0.014, 0, 0.026, 0.011, 0], "still_changing_in_the_last_cycle": "200 °C", "C left in broken ligands by its first dose": [3.9, 4.2, 7.0, 13, 16, 16, 17], "at_400_°C_where_the_cycles_give_no_growth": {"left_on_each_nm2": {"CCHCHC*": 4.5}, "most_limiting_step": "The face is still slowly filling with C, of which the doses remove less than they bring."}}, "optB88-vdW": {"outcomes": {"50 to 450 °C": "no growth of Pt, with solid C favoured", "475 to 650 °C": "self-limited growth"}, "°C": [100, 150, 200, 250, 300, 350, 400], "Pt in a cycle": [0, 0, 0, 0, 0, 0, 0], "Pt from the precursor alone, with no sink for its carbon": [0.011, 0, 0, 0, 0, 0, 0.0087], "Pt from the precursor alone, if its residues can form solids, and its carbon graphite, with no barrier": [0.01, 0, 0.0058, 0.02, 0, 0, 0.0066], "C left in broken ligands by its first dose": [7.6, 4.7, 8.1, 14, 17, 16, 16], "at_400_°C_where_the_cycles_give_no_growth": {"left_on_each_nm2": {"CCHCHC*": 4.4}, "most_limiting_step": "The face is still slowly filling with C, of which the doses remove less than they bring."}}, "RPBE": {"outcomes": {"50 to 650 °C": "no growth of Pt"}, "°C": [100, 150, 200, 250, 300, 350, 400], "Pt in a cycle": [0, 0, 0, 0, 0, 0, 0], "Pt from the precursor alone, with no sink for its carbon": [0, 0, 0, 0, 0, 0, 0], "Pt from the precursor alone, if its residues can form solids, and its carbon graphite, with no barrier": [0, 0, 0, 0, 0, 0, 0], "C left in broken ligands by its first dose": [0, 0, 0, 0, 0, 0, 0], "at_400_°C_where_the_cycles_give_no_growth": {"left_on_each_nm2": {}, "most_limiting_step": "Pt(CH3)3(Cp)* → Pt(cyclo[CCHCHCHCH])(CH3)3* + H*, in the dose and purge of Pt(CH3)3Cp. Its barrier on the bare face is 0.57 eV. Made ten times faster both ways, it raises the growth a few cycles later from 2.1e-06 to 2.1e-05, the most of 40 tried that pile up no residue. Over the last 20 of 200 more cycles the mean growth is 2.1e-05 with that haste, and 2.1e-06 without."}}, "rev-vdW-DF2, if every adsorbate crowds every other": {"50 to 375 °C": "no growth of Pt, with solid C favoured", "400 to 650 °C": "self-limited growth"}}, "one_simulated_cycle": {"about": "Cycle 3 of rev-vdW-DF2's simulation at 425 °C, on each nm². Only the largest amounts are given.", "doses": [{"dose": "Pt(CH3)3Cp", "gases_given_off_less_taken_up": {"H2(g)": 10, "Pt(CH3)3Cp(g)": -2.0, "CH4(g)": 0.21, "C2H2(g)": 0.0056}, "left_after_its_purge": {"CCHCHC*": 3.9, "C*": 0.37, "CCHCHCHC*": 0.056}}, {"dose": "HCOOH", "gases_given_off_less_taken_up": {"HCOOH(g)": -32000, "H2(g)": 30000, "CO2(g)": 30000, "CO(g)": 1600, "H2O(g)": 1600}, "left_after_its_purge": {}}]}, "simulated_window_up_to_400_°C": {"rev-vdW-DF2": "none", "r²SCAN+rVV10": "none", "optB88-vdW": "none", "RPBE": "none", "agreement": "No functional has one.", "rev-vdW-DF2, if every adsorbate crowds every other": "400 °C", "rev-vdW-DF2, if the steps whose tops weren't found have no barrier": "none", "solids_within_a_cycle": "At 425 °C rev-vdW-DF2 favours solid C after Pt(CH3)3Cp, by 0.97 eV an atom. The model keeps such atoms on top, for another dose to remove, so a real film may be less pure, or that solid."}}